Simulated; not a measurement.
{"series": "the reactions of one O vacancy (at O187, a vacancy of O) in a stack of Al₂O₃ on Al₀.₂₅Ga₀.₇₅N(0001), by the reagent", "what_changes": "the reagent", "about": "These values are gathered from the members' own records, and the series may have further members that aren't given here. A pair of members is compared in the methods that have both. The methods disagree on it if two put it in opposite orders, each by more than any stated margin, and it's otherwise too close to tell if one is within that margin. Signs are counted likewise. A percentage is null where the mean size is within the margin. Agreement between methods doesn't show that they're right.", "quantities": [{"quantity": "the barrier from the start, in eV", "methods_and_checks": [{"for": ["H that leaves"], "about": "Plane-wave PAW DFT, with waves that fade out about a cutoff of 510 eV and end at 561, the one k-point (¼, ¼, ¼) and 0.01 eV of Gaussian smearing. A learned potential proposed each route, and r²SCAN and HSE06 each relaxed its ends and its elastic band, unless a member's note says otherwise. The other hybrids are single points on HSE06's path, and the other functionals on r²SCAN's. Each member has its own lowest route, so the partner atoms can differ, as well as what the series changes. A route has a start and an end. Each is this route's own local minimum, with the reactants or the products side by side, and their lowest form can lie well under it. Against 10 measured activation energies of H₂'s reaction with dangling bonds and of the H's loss, with zero-point terms, HSE06 was 0.35 eV off on average (16% of their size). That missed our marks, but beat predicting no change between like cases. The others' mean misses were: HISS 0.36 eV (17%), r²SCAN 0.39 eV (18%). At the Si and Ge of a channel, its barriers counted from H₂ in the gas were on average 0.33 eV too low (21%), and its energies to free an H atom 0.48 eV too high (18%). Some of the measured barriers count from H₂ dissolved in the oxide, which could move that first error by 0.1 eV (6%) either way. Those are all in Si, SiGe, SiC or SiO₂, and no other material's, passivant's or step's energy was checked. On Al₂O₃ on Al₀.₂₅Ga₀.₇₅N(0001): The disorder of so small a cell leaves a built-in field of about 0.6 V/nm in the film, in HSE06, which shifts its levels with depth. The Al₂O₃ has partly ordered, following the crystal, with its O in five planes, so it is no true glass, though its band edges are taken as the glass's."}, {"for": ["H₂"], "about": "Plane-wave PAW DFT, with waves that fade out about a cutoff of 510 eV and end at 561, the one k-point (¼, ¼, ¼) and 0.01 eV of Gaussian smearing. A learned potential proposed each route, and r²SCAN and HSE06 each relaxed its ends and its elastic band, unless a member's note says otherwise. The other hybrids are single points on HSE06's path, and the other functionals on r²SCAN's. Each member has its own lowest route, so the partner atoms can differ, as well as what the series changes. A route has a start and an end. Each is this route's own local minimum, with the reactants or the products side by side, and their lowest form can lie well under it. A site alone was relaxed once from the clean stack's structure, with no search for lower forms. Against 10 measured activation energies of H₂'s reaction with dangling bonds and of the H's loss, with zero-point terms, HSE06 was 0.35 eV off on average (16% of their size). That missed our marks, but beat predicting no change between like cases. The others' mean misses were: HISS 0.36 eV (17%), r²SCAN 0.39 eV (18%). At the Si and Ge of a channel, its barriers counted from H₂ in the gas were on average 0.33 eV too low (21%), and its energies to free an H atom 0.48 eV too high (18%). Some of the measured barriers count from H₂ dissolved in the oxide, which could move that first error by 0.1 eV (6%) either way. Those are all in Si, SiGe, SiC or SiO₂, and no other material's, passivant's or step's energy was checked. On Al₂O₃ on Al₀.₂₅Ga₀.₇₅N(0001): The disorder of so small a cell leaves a built-in field of about 0.6 V/nm in the film, in HSE06, which shifts its levels with depth. The Al₂O₃ has partly ordered, following the crystal, with its O in five planes, so it is no true glass, though its band edges are taken as the glass's."}], "members": [{"member": "H that leaves", "note": "The step is H in the O vacancy → the vacancy + H on a nearby anion, in a cell of charge +1. In r²SCAN another route's end, with the products placed otherwise, lies 0.05 eV under this one's, so the barrier from there is that much higher.", "HSE06": 2.16, "HISS": 2.41, "r²SCAN": 2.19}, {"member": "H₂", "note": "The step is the O vacancy + H₂ → 2 H on its cations. In HSE06 and r²SCAN the start's H₂ is stretched, so it is bound to the site and not free.", "HSE06": 0.18, "HISS": 0.17, "r²SCAN": 0.14, "r²SCAN+rVV10": 0.14, "RPBE": 0.2}], "agreement": {"margin": 0.05, "all methods": {"on_each_member's_sign": {"agree": 2, "disagree": 0}, "on_each_pair's_order": {"agree": 1, "disagree": 0}}, "HISS against HSE06": {"on_each_member's_sign": {"agree": 2, "disagree": 0}, "on_each_pair's_order": {"agree": 1, "disagree": 0}, "mean_difference": 0.12, "mean_absolute_difference_as_percent_of_the_mean_size": 11.1, "mean_absolute_difference_in_changes_between_members_as_percent_of_their_mean_size": 13.1}, "r²SCAN against HSE06": {"on_each_member's_sign": {"agree": 2, "disagree": 0}, "on_each_pair's_order": {"agree": 1, "disagree": 0}, "mean_difference": -0.005, "mean_absolute_difference_as_percent_of_the_mean_size": 3.0, "mean_absolute_difference_in_changes_between_members_as_percent_of_their_mean_size": 3.5}}}, {"quantity": "the reverse barrier, in eV", "methods_and_checks": [{"for": ["H that leaves"], "about": "Plane-wave PAW DFT, with waves that fade out about a cutoff of 510 eV and end at 561, the one k-point (¼, ¼, ¼) and 0.01 eV of Gaussian smearing. A learned potential proposed each route, and r²SCAN and HSE06 each relaxed its ends and its elastic band, unless a member's note says otherwise. The other hybrids are single points on HSE06's path, and the other functionals on r²SCAN's. Each member has its own lowest route, so the partner atoms can differ, as well as what the series changes. A route has a start and an end. Each is this route's own local minimum, with the reactants or the products side by side, and their lowest form can lie well under it. Against 10 measured activation energies of H₂'s reaction with dangling bonds and of the H's loss, with zero-point terms, HSE06 was 0.35 eV off on average (16% of their size). That missed our marks, but beat predicting no change between like cases. The others' mean misses were: HISS 0.36 eV (17%), r²SCAN 0.39 eV (18%). At the Si and Ge of a channel, its barriers counted from H₂ in the gas were on average 0.33 eV too low (21%), and its energies to free an H atom 0.48 eV too high (18%). Some of the measured barriers count from H₂ dissolved in the oxide, which could move that first error by 0.1 eV (6%) either way. Those are all in Si, SiGe, SiC or SiO₂, and no other material's, passivant's or step's energy was checked. On Al₂O₃ on Al₀.₂₅Ga₀.₇₅N(0001): The disorder of so small a cell leaves a built-in field of about 0.6 V/nm in the film, in HSE06, which shifts its levels with depth. The Al₂O₃ has partly ordered, following the crystal, with its O in five planes, so it is no true glass, though its band edges are taken as the glass's."}, {"for": ["H₂"], "about": "Plane-wave PAW DFT, with waves that fade out about a cutoff of 510 eV and end at 561, the one k-point (¼, ¼, ¼) and 0.01 eV of Gaussian smearing. A learned potential proposed each route, and r²SCAN and HSE06 each relaxed its ends and its elastic band, unless a member's note says otherwise. The other hybrids are single points on HSE06's path, and the other functionals on r²SCAN's. Each member has its own lowest route, so the partner atoms can differ, as well as what the series changes. A route has a start and an end. Each is this route's own local minimum, with the reactants or the products side by side, and their lowest form can lie well under it. A site alone was relaxed once from the clean stack's structure, with no search for lower forms. Against 10 measured activation energies of H₂'s reaction with dangling bonds and of the H's loss, with zero-point terms, HSE06 was 0.35 eV off on average (16% of their size). That missed our marks, but beat predicting no change between like cases. The others' mean misses were: HISS 0.36 eV (17%), r²SCAN 0.39 eV (18%). At the Si and Ge of a channel, its barriers counted from H₂ in the gas were on average 0.33 eV too low (21%), and its energies to free an H atom 0.48 eV too high (18%). Some of the measured barriers count from H₂ dissolved in the oxide, which could move that first error by 0.1 eV (6%) either way. Those are all in Si, SiGe, SiC or SiO₂, and no other material's, passivant's or step's energy was checked. On Al₂O₃ on Al₀.₂₅Ga₀.₇₅N(0001): The disorder of so small a cell leaves a built-in field of about 0.6 V/nm in the film, in HSE06, which shifts its levels with depth. The Al₂O₃ has partly ordered, following the crystal, with its O in five planes, so it is no true glass, though its band edges are taken as the glass's."}], "members": [{"member": "H that leaves", "note": "The step is H in the O vacancy → the vacancy + H on a nearby anion, in a cell of charge +1. In r²SCAN another route's end, with the products placed otherwise, lies 0.05 eV under this one's, so the barrier from there is that much higher.", "HSE06": 0.88, "HISS": 1.12, "r²SCAN": 0.72}, {"member": "H₂", "note": "The step is the O vacancy + H₂ → 2 H on its cations. In HSE06 and r²SCAN the start's H₂ is stretched, so it is bound to the site and not free.", "HSE06": 2.35, "HISS": 2.57, "r²SCAN": 2.38, "r²SCAN+rVV10": 2.36, "RPBE": 2.17}], "agreement": {"margin": 0.05, "all methods": {"on_each_member's_sign": {"agree": 2, "disagree": 0}, "on_each_pair's_order": {"agree": 1, "disagree": 0}}, "HISS against HSE06": {"on_each_member's_sign": {"agree": 2, "disagree": 0}, "on_each_pair's_order": {"agree": 1, "disagree": 0}, "mean_difference": 0.23, "mean_absolute_difference_as_percent_of_the_mean_size": 14.2, "mean_absolute_difference_in_changes_between_members_as_percent_of_their_mean_size": 1.4}, "r²SCAN against HSE06": {"on_each_member's_sign": {"agree": 2, "disagree": 0}, "on_each_pair's_order": {"agree": 1, "disagree": 0}, "mean_difference": -0.065, "mean_absolute_difference_as_percent_of_the_mean_size": 5.9, "mean_absolute_difference_in_changes_between_members_as_percent_of_their_mean_size": 12.9}}}, {"quantity": "the reaction energy, in eV", "methods_and_checks": [{"for": ["H that leaves"], "about": "Plane-wave PAW DFT, with waves that fade out about a cutoff of 510 eV and end at 561, the one k-point (¼, ¼, ¼) and 0.01 eV of Gaussian smearing. A learned potential proposed each route, and r²SCAN and HSE06 each relaxed its ends and its elastic band, unless a member's note says otherwise. The other hybrids are single points on HSE06's path, and the other functionals on r²SCAN's. Each member has its own lowest route, so the partner atoms can differ, as well as what the series changes. A route has a start and an end. Each is this route's own local minimum, with the reactants or the products side by side, and their lowest form can lie well under it. Against 10 measured activation energies of H₂'s reaction with dangling bonds and of the H's loss, with zero-point terms, HSE06 was 0.35 eV off on average (16% of their size). That missed our marks, but beat predicting no change between like cases. The others' mean misses were: HISS 0.36 eV (17%), r²SCAN 0.39 eV (18%). At the Si and Ge of a channel, its barriers counted from H₂ in the gas were on average 0.33 eV too low (21%), and its energies to free an H atom 0.48 eV too high (18%). Some of the measured barriers count from H₂ dissolved in the oxide, which could move that first error by 0.1 eV (6%) either way. Those are all in Si, SiGe, SiC or SiO₂, and no other material's, passivant's or step's energy was checked. On Al₂O₃ on Al₀.₂₅Ga₀.₇₅N(0001): The disorder of so small a cell leaves a built-in field of about 0.6 V/nm in the film, in HSE06, which shifts its levels with depth. The Al₂O₃ has partly ordered, following the crystal, with its O in five planes, so it is no true glass, though its band edges are taken as the glass's."}, {"for": ["H₂"], "about": "Plane-wave PAW DFT, with waves that fade out about a cutoff of 510 eV and end at 561, the one k-point (¼, ¼, ¼) and 0.01 eV of Gaussian smearing. A learned potential proposed each route, and r²SCAN and HSE06 each relaxed its ends and its elastic band, unless a member's note says otherwise. The other hybrids are single points on HSE06's path, and the other functionals on r²SCAN's. Each member has its own lowest route, so the partner atoms can differ, as well as what the series changes. A route has a start and an end. Each is this route's own local minimum, with the reactants or the products side by side, and their lowest form can lie well under it. A site alone was relaxed once from the clean stack's structure, with no search for lower forms. Against 10 measured activation energies of H₂'s reaction with dangling bonds and of the H's loss, with zero-point terms, HSE06 was 0.35 eV off on average (16% of their size). That missed our marks, but beat predicting no change between like cases. The others' mean misses were: HISS 0.36 eV (17%), r²SCAN 0.39 eV (18%). At the Si and Ge of a channel, its barriers counted from H₂ in the gas were on average 0.33 eV too low (21%), and its energies to free an H atom 0.48 eV too high (18%). Some of the measured barriers count from H₂ dissolved in the oxide, which could move that first error by 0.1 eV (6%) either way. Those are all in Si, SiGe, SiC or SiO₂, and no other material's, passivant's or step's energy was checked. On Al₂O₃ on Al₀.₂₅Ga₀.₇₅N(0001): The disorder of so small a cell leaves a built-in field of about 0.6 V/nm in the film, in HSE06, which shifts its levels with depth. The Al₂O₃ has partly ordered, following the crystal, with its O in five planes, so it is no true glass, though its band edges are taken as the glass's."}], "members": [{"member": "H that leaves", "note": "The step is H in the O vacancy → the vacancy + H on a nearby anion, in a cell of charge +1. In r²SCAN another route's end, with the products placed otherwise, lies 0.05 eV under this one's, so the barrier from there is that much higher.", "HSE06": 1.28, "HISS": 1.3, "r²SCAN": 1.47}, {"member": "H₂", "note": "The step is the O vacancy + H₂ → 2 H on its cations. In HSE06 and r²SCAN the start's H₂ is stretched, so it is bound to the site and not free.", "HSE06": -2.17, "HISS": -2.39, "r²SCAN": -2.25, "r²SCAN+rVV10": -2.22, "RPBE": -1.96}], "agreement": {"margin": 0.05, "all methods": {"on_each_member's_sign": {"agree": 2, "disagree": 0}, "on_each_pair's_order": {"agree": 1, "disagree": 0}}, "HISS against HSE06": {"on_each_member's_sign": {"agree": 2, "disagree": 0}, "on_each_pair's_order": {"agree": 1, "disagree": 0}, "mean_difference": -0.1, "mean_absolute_difference_as_percent_of_the_mean_size": 7.0, "mean_absolute_difference_in_changes_between_members_as_percent_of_their_mean_size": 7.0}, "r²SCAN against HSE06": {"on_each_member's_sign": {"agree": 2, "disagree": 0}, "on_each_pair's_order": {"agree": 1, "disagree": 0}, "mean_difference": 0.055, "mean_absolute_difference_as_percent_of_the_mean_size": 7.8, "mean_absolute_difference_in_changes_between_members_as_percent_of_their_mean_size": 7.8}}}]}